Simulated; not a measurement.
{"formula": "Co4SnSb12", "space_group": "Im-3", "property": "surface energy and work function", "of": {"face": "(1 1 0)", "termination": "half a plane of Co2Sb2, with 2 Sb at 1.05 Å beneath it as cut"}, "method": {"name": "r²SCAN on a slab", "program": "dft", "known_error": "In our r²SCAN tests, work functions were 0.2 eV too low on average and up to 0.7 (37 faces of 16 crystals), and five elements' mean surface energies within 21% of measurement; compounds' are untested."}, "notes": ["The slab has no spin, so any moment that Co would take up at the face is left out.", "The surface stress is rough: in our test on one face of a metal, it went from 0.8 to 1.9 N/m with the mesh and the thickness.", "The cut leaves half of one plane on each side, and a face that ends in a whole plane can have very different values.", "The cut breaks 10.2 Co–Sb (2.55 Å) and 6.8 Sb–Sb (3.06 Å) bonds per nm², for the two new faces together.", "The slab is bare and stoichiometric. A learned potential (PET-OMat) chose its cut and starting positions, from which r²SCAN relaxed it. A reconstruction may have been missed, and no other thickness was tried.", "The values leave out spin–orbit coupling.", "The remaining notes are on the crystal's structure and ground state.", "r²SCAN puts the magnetic metals Cr, Fe and Co too low in energy beside many of their compounds, so one that has been made can seem unstable, most of all where that element is among its competing phases. r²SCAN puts grey tin, the reference for Sn, about 0.1 eV per atom too far below white tin, the metal (against the real difference in Mehl et al., arXiv:2010.07168). So a metal's formation energy can be about 0.1 eV too high for each Sn atom, as our fit to measured intermetallics also finds, with a wide scatter. That changes its energy above the hull only where elemental Sn is a competing phase."], "caution": "Some of these results are doubtful; see the notes after them.", "structure": {"cell": {"a": 9.137}, "sites": [["Co", "8c", 0.25, 0.25, 0.25], ["Sn", "2a", 0, 0, 0], ["Sb", "24g", 0, 0.1583, 0.3324]], "relaxed_in": "r²SCAN", "starting_structure": "a calculated one from the Materials Project", "slab": {"atoms": 34, "thickness_A": 12.9, "surface_cell": {"a": 7.91, "b": 7.91, "gamma": 109.5}}}, "values": {"surface_energy_J_per_m2": 0.81, "work_function_eV": 4.37, "tensile_surface_stress_averaged_over_directions_N_per_m": 0.6, "outer_atoms_move_out_from_slab_middle_A": {"Sb": 0.12, "Co": -1.18}}, "ground_state": {"method": "r²SCAN", "program": "dft", "energy_above_hull_meV_per_atom": 86, "magnetic_order": "none"}, "notes_on_the_results": {"notes": ["Relaxing forms new Co–Sn bonds of 2.39 Å.", "It moves Co atoms by up to 1.9 Å, so the values are of a face that has rearranged, and may no longer end as it was cut.", "Another cut of this face gives 0.75 J/m², as the mean of its two sides."]}, "run_times": {"this_property": ["The learned potential PET-OMat, first guess at the structure, which DFT may not use (17 atoms): 6 s on 4 vCPUs (AMD EPYC).", "The learned potential PET-OMat, screening and relaxations of candidate slabs, 3 runs (at most 112 atoms): from 99 s (1 face) to 6.5 min (8 faces) on 16 vCPUs (AMD EPYC), summing to 10 min.", "r²SCAN relaxation in a fixed cell, 5 runs (cell with vacuum): from 67 s (51 atoms, 16 k-points, 6 steps) to 4.1 min (51 atoms, 15 k-points, 7 steps) on 16 vCPUs (Intel Xeon), summing to 12 min.", "r²SCAN single point, 8 runs: from 59 s (17 atoms, 539 k-points) to 3.5 min (51 atoms, 35 k-points, cell with vacuum) on 16 vCPUs (Intel Xeon), summing to 16 min.", "Together these used 10 vCPU-hours.", "These runs were for 5 cuts of its faces together."]}}